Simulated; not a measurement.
{"formula": "VCo5Al4", "space_group": "P4/mmm", "property": "altermagnetism and spin splitting", "method": {"name": "r²SCAN", "program": "dft", "known_error": "Its classing of a given order agreed with a second analysis for all 137 antiferromagnets in our tests, so it is as sure as the calculated order and structure."}, "notes": ["The remaining notes are on the crystal's structure and ground state.", "r²SCAN puts the magnetic metals Cr, Fe and Co too low in energy beside many of their compounds, so one that has been made can seem unstable, most of all where that element is among its competing phases.", "r²SCAN can give a metal moments that are too large, or that the real one lacks, and can choose the wrong order."], "caution": "The crystal's structure or ground state is in some doubt; see the notes after the results.", "structure": {"cell": {"a": 2.834, "c": 14.414}, "sites": [["V", "1a", 0, 0, 0], ["Co", "1d", 0.5, 0.5, 0.5], ["Co", "2h", 0.5, 0.5, 0.0985], ["Co", "2h", 0.5, 0.5, 0.3021], ["Al", "2g", 0, 0, 0.2036], ["Al", "2g", 0, 0, 0.4011]], "relaxed_in": "r²SCAN", "starting_structure": "a calculated one from the Alexandria database"}, "values": {"is_altermagnet": false, "largest_spin_moment_within_a_sphere_μB": 1.25}, "ground_state": {"method": "r²SCAN", "program": "dft", "energy_above_hull_meV_per_atom": 39, "magnetic_order": "antiferromagnetic", "kind_of_order_is_decided_in_this_method": false}, "notes_on_the_results": {"notes": ["In the calculated order, spins are opposed in half of the Co1–Co1 pairs at 2.83 Å and in half of the Co3–Co3 pairs at 2.83 Å. An element's sites are numbered as they come in the structure. The real crystal's pattern can be another.", "It isn't an altermagnet, since a translation takes one spin's atoms to the other's, which makes the two spins' bands the same at every k-point. None of the orders that were searched is one.", "The remaining notes are on the crystal's structure and ground state.", "The magnetic order is undecided, since the lowest states are too close to rank with confidence.", "In its magnetic order, a distortion strains the crystal by up to 1.0%, which is averaged out in the structure that is given."]}}